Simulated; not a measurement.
{"formula": "LiFeSi2O6", "space_group": "P2_1/c", "property": "lattice thermal conductivity", "of": {"temperature_K": 300}, "method": {"name": "the phonons' Boltzmann equation with three-phonon, four-phonon and isotope scattering but none by spins, and wave-like tunnelling between branches, on forces from r²SCAN+U", "program": "The DFT code, phono3py 4.13 and FourPhonon 1.3, with our own scripts for the force constants", "known_error": "In our test of r²SCAN near 300 K on 44 crystals that are bonded in three dimensions, it lay typically 13% above single crystals' measured values and 50% above polycrystals', and one in ten was off by a factor of 2. None of those was a metal or a magnet, or held hydrogen."}, "notes": ["The conductivity is a mean over directions, for the perfect lattice as it is at 0 K, whether or not that survives to this temperature.", "The force constants were fitted to the forces in 70 randomly displaced supercells, with Born charges found by perturbation theory with PBEsol+U, on the crystal as relaxed in that, with a U of 3.5 eV on Fe.", "The forces are those of the antiferromagnetic state that was calculated, at 0 K. Heat that the spins carry is left out, and so is their scattering of phonons. That scattering would lower the lattice's part, above all where the spins are disordered. In our test at 300 K, MnF₂, MnO and MnTe, and NiO and Fe₂O₃ with a U, came out at 0.7 to 1.4 times their measured conductivities, but Cr₂O₃ at 3.4 times.", "The strongest bonds set the cubic forces' share, which says little of a loosely held atom.", "The carriers' medians are weighted by the heat that each mode carries, and that of the free path needn't be the product of the other two. These medians follow whichever modes still carry the heat, so more scattering can raise them.", "The carriers' speed along a direction is only its part that way, and the figures that name no direction are of the mean.", "Branches are counted from the lowest at each wavevector.", "The phonons' mesh has 105 wavevectors, and a listed mode's share of the heat is that of all its equivalent wavevectors together. The modes nearest Γ also stand for the longer waves that the mesh misses, so their shares, and those of the lowest frequencies, depend on the mesh.", "Tunnelling between branches is in the conductivity, and is left out of the shares of the heat and of the medians.", "An element's sites are numbered in the order in which the structure lists them.", "The heat capacity and the diffusivity too are the vibrations' alone.", "Wavevectors q are in the reciprocal axes of the conventional cell.", "The remaining notes are on the crystal's structure and ground state.", "In our tests on oxides, the gap in r²SCAN with a U missed measured ones by 0.5 eV on average, and was about as often too wide as too narrow.", "r²SCAN+U can choose the wrong magnetic order, or give one to a crystal that really has none."], "values": {"conductivity_W_per_m_K": 4.7, "conductivity_by_axis_W_per_m_K": {"a": 3.4, "b": 4.3, "c": 6.6}, "principal_conductivities_W_per_m_K": [3.1, 4.3, 6.6], "isotopically_pure_conductivity_W_per_m_K": 4.7, "conductivity_in_100_nm_grains_W_per_m_K": 3.8, "conductivity_by_axis_within_one_100_nm_grain_W_per_m_K": {"a": 2.8, "b": 3.1, "c": 5.7}, "frequency_below_which_heat_is_carried_in_100_nm_grains_cm-1": {"50%": 102, "90%": 345}, "percent_of_heat_by_the_lowest_three_branches_in_100_nm_grains": 49, "lattice_thermal_diffusivity_mm2_per_s": 1.8, "isochoric_heat_capacity_MJ_per_m3_K": 2.63, "heat_carriers": {"median_free_path_nm": 20, "median_speed_km_per_s": 3.7, "median_lifetime_ps": 4.5, "percent_of_heat_capacity_that_carries_half_the_heat": 0.95}, "heat_carriers_along_the_best_direction": {"median_speed_km_per_s": 3.0, "median_lifetime_ps": 2.4, "percent_of_heat_capacity_that_carries_half_the_heat": 1.4}, "heat_carriers_along_the_worst_direction": {"median_speed_km_per_s": 2.6, "median_lifetime_ps": 5.5, "percent_of_heat_capacity_that_carries_half_the_heat": 0.36}, "frequency_below_which_heat_is_carried_cm-1": {"50%": 85, "90%": 273}, "percent_of_heat_by_frequency_cm-1": {"0 to 50": 17, "50 to 100": 42, "100 to 150": 17, "150 to 200": 5, "200 to 250": 8, "250 to 300": 2, "300 to 350": 1, "350 to 400": 1, "400 to 450": 1, "450 to 500": 1, "over 500": 5}, "percent_of_heat_by_branch": {"1": 23, "2": 26, "3": 9, "4": 4, "5": 6, "6": 1, "7 to 120": 30}, "modes_that_carry_the_most_heat": [{"branch": 2, "at": "q = (0, 1/5, 0)", "equivalent_wavevectors": 2, "frequency_cm-1": 36, "speed_km_per_s": 4.5, "lifetime_ps": 57, "percent_of_heat": 7.5}, {"branch": 3, "at": "q = (0, 1/5, 0)", "equivalent_wavevectors": 2, "frequency_cm-1": 53, "speed_km_per_s": 6.5, "lifetime_ps": 12, "percent_of_heat": 3.3}, {"branch": 1, "at": "q = (0, 0, 1/7)", "equivalent_wavevectors": 2, "frequency_cm-1": 39, "speed_km_per_s": 4.5, "lifetime_ps": 17, "percent_of_heat": 3.0}, {"branch": 1, "at": "q = (1/3, 1/5, 0)", "equivalent_wavevectors": 4, "frequency_cm-1": 57, "speed_km_per_s": 3.7, "lifetime_ps": 12, "percent_of_heat": 2.9}, {"branch": 2, "at": "q = (0, 0, 1/7)", "equivalent_wavevectors": 2, "frequency_cm-1": 43, "speed_km_per_s": 4.5, "lifetime_ps": 16, "percent_of_heat": 2.6}, {"branch": 1, "at": "q = (0, 1/5, 1/7)", "equivalent_wavevectors": 4, "frequency_cm-1": 46, "speed_km_per_s": 3.6, "lifetime_ps": 13, "percent_of_heat": 2.3}, {"branch": 3, "at": "q = (0, 1/5, 1/7)", "equivalent_wavevectors": 4, "frequency_cm-1": 85, "speed_km_per_s": 6.6, "lifetime_ps": 3.9, "percent_of_heat": 2.3}, {"branch": 2, "at": "q = (0, 1/5, 1/7)", "equivalent_wavevectors": 4, "frequency_cm-1": 54, "speed_km_per_s": 4.5, "lifetime_ps": 7.3, "percent_of_heat": 2.0}], "heat_capacity_weighted_anharmonic_linewidth_percent_of_frequency": 2.3, "cubic_forces_at_classical_thermal_displacements_percent_of_harmonic": 14, "four_phonon_percent_of_heat_carrying_phonons_scattering": 12, "tunnelling_percent_of_conductivity": 16}, "structure": {"cell": {"a": 9.27, "b": 8.715, "c": 5.267, "beta": 102.19}, "sites": [["Li", "4e", 0.249, 0.002, 0.0143], ["Fe", "4e", 0.2502, 0.6467, 0.016], ["Si", "4e", 0.0484, 0.1612, 0.2684], ["Si", "4e", 0.4508, 0.1617, 0.7029], ["O", "4e", 0.1087, 0.2336, 0.0245], ["O", "4e", 0.1167, 0.5081, 0.8016], ["O", "4e", 0.1321, 0.6666, 0.2975], ["O", "4e", 0.3682, 0.6647, 0.733], ["O", "4e", 0.3762, 0.5014, 0.2348], ["O", "4e", 0.3957, 0.2206, 0.4042]], "relaxed_in": "r²SCAN+U (U = 2.5 eV on Fe)", "starting_structure": "a measured one from the Crystallography Open Database"}, "ground_state": {"method": "r²SCAN+U", "program": "dft", "energy_above_hull_meV_per_atom": 0, "magnetic_order": "antiferromagnetic"}, "notes_on_the_results": {"notes": ["The direction of the lowest principal value lies 6° from the normal to b and c.", "The conductivity would be 13% higher without four-phonon scattering, and 1% lower in the relaxation-time approximation.", "Our own correction for the longest sound waves, which phono3py's mesh samples poorly, gives 13% of the conductivity.", "The grains' walls are taken to scatter every phonon. The conductivity in grains includes 0.76 W/(m K) of tunnelling, which was calculated again with the walls' scattering added to the modes' widths. The values by axis within one grain include tunnelling.", "Tunnelling isn't calculated again for the mean values without four-phonon scattering and with one isotope of each element, but is held at 0.75 W/(m K).", "By the fitted force constants, the lowest optical mode at Γ is 70 cm⁻¹, with 70% of its kinetic energy on O (31% on O6 and 22% on O1), 14% on Si and 14% on Fe; and the lowest mode of the waves that double the cell, at q = (1/2, 0, 0), is 67 cm⁻¹, moving the atoms mostly along c, with 50% of its kinetic energy on O (17% on O6), 27% on Fe and 18% on Si (13% on Si1). A mode can be low because its atoms are heavy, so these shares needn't show which atom is held most loosely.", "A separate calculation of its harmonic spectrum, by frozen waves, found no imaginary mode at its own wavevectors."]}, "run_times": {"this_property": ["Drawing of randomly displaced supercells: 6 s on 4 vCPUs (AMD EPYC).", "r²SCAN+U single point, 74 runs (spin-polarised): from 17 s (120 atoms, 3 k-points) to 3.7 min (200 atoms, 4 k-points) on 16 vCPUs, summing to 81 min.", "PBEsol+U single point (40 atoms, 24 k-points, spin-polarised): 54 s on 4 vCPUs (Intel Xeon).", "PBEsol+U single point (40 atoms, 96 k-points, spin-polarised): 55 s on 16 vCPUs (Intel Xeon).", "PBEsol+U relaxation (40 atoms, 24 k-points, spin-polarised, 7 steps): 36 s on 16 vCPUs (Intel Xeon).", "PBEsol+U single point with band energies, 3 runs (40 atoms, 96 k-points, spin-polarised): from 70 s (bands at 10 k-points) to 2.5 min (bands at 67 k-points) on 16 vCPUs (Intel Xeon), summing to 6.0 min.", "PBEsol+U DFPT permittivity and Born charges with their ground state (40 atoms, 45 k-points, further k-points of its own for the field's response, spin-polarised): 2.5 min on 16 vCPUs (Intel Xeon).", "phono3py and FourPhonon, phonon Boltzmann transport with three-phonon scattering and randomly sampled four-phonon processes, after a fit of force constants to given forces (40 atoms, 105 three-phonon q-points): 15 min on 16 vCPUs (AMD EPYC).", "Together these used 28 vCPU-hours."]}}